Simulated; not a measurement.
{"film": "amorphous In–Ga–Zn oxide (In:Ga:Zn = 1:3:6)", "defect": "one H in an oxygen vacancy", "method": "Plane-wave PAW DFT in VASP 6.6.1, with the potentials In_d, Ga_d_GW, Zn, O and H, at 450 eV, in a periodic amorphous cell of about 72 metal atoms, made self-consistent at the one k-point (¼, ¼, ¼). Each run begins with a rough one in PBEsol, which in a charged cell gives a BRMIX warning, as it starts from neutral atoms. Every run is a single point at a structure that r²SCAN relaxed in our DFT code, in a cell that a learned potential had quenched. A defect's structure is a minimum from a search about one site. It needn't be the lowest there, nor its charge the stable one. The cell has one defect for about 100 O, and a uniform background cancels any charge. Its O are matched to the perfect film's by the least movement, which also names any vacant site, and a distance from the defect is from the nearest of that site and its H. r²SCAN and LAK are meta-GGAs, and HSE06 is a screened hybrid. A shift is a core electron's binding energy, as XPS sees it, less its element's mean in the perfect cell. An initial-state shift has no hole, and is that of the depth of r²SCAN's 1s level, for the metals too. A shift with the hole comes from the cost in total energy of taking an electron from one atom's O 1s, In 3d, Ga 2p or Zn 2p shell and out of the cell, while the valence electrons relax, without spin, and the atoms and the other core electrons are held. That cost less the 1s level's depth is set against its mean over eight O, or two atoms of that metal, drawn at random from the perfect cell, and the difference is added to the initial-state shift. A defect's cell is aligned with the perfect one on the levels of the half of the atoms that lie furthest from the defect. The atoms described are any hydroxyl's O, the nearest metal to any H on metal and, where electrons are trapped, the nearby metal or pair of metals whose spheres gain most s electrons in r²SCAN. Beside an H, those must also match the metals that hold the electrons in our DFT code. If that leaves no O or no metal, the most changed one is added, which is that within 4 Å whose 1s level the defect moves most, up or down. In, Ga and Zn count as bonded to O within 2.65, 2.35 and 2.5 Å, and to H within 2.45, 2.2 and 2.25, and H to O within 1.3. Sites with no such form, which can be most of them, give no value. Two sites that lead to one form count once, and a quantity is over those that have it in all its methods.", "film's_making": "The film is modelled by 8 cubic, periodic and stoichiometric cells of 154 atoms, with no surface and no hydrogen of their own. A learned potential cooled each from a melt, at 10 K/ps from 1,900 to 700 K, at no pressure. r²SCAN relaxed the cells to zero pressure, though a cube keeps a shear stress of about 1 GPa, and aged them: it put a vacancy (neutral, and +2) or a proton at each O, or a hydride beside each metal atom, relaxed, undid that and relaxed again, and kept any form that was over 0.04 eV lower with no O–O or metal–metal bond. A wider search can still find lower ones. A sputtered or ALD film isn't made so, and its structure may differ.", "known_errors": "An initial-state shift can have the wrong sign beside a defect: in our first 450 or so defects, r²SCAN's hole added 0.4 to 1.0 eV at a hydroxyl, and took 0.3 to 1.0 eV from a metal with trapped electrons, 0.2 ± 0.1 from a hydride's metal and 0.1 ± 0.2 from an O beside a vacancy. Beside a charged defect that was alone, with no free carriers, the shifts would be roughly 0.2 eV higher for each positive charge and lower for each negative one, which can be 100% of them, and that isn't added. The few drawn atoms leave the zero of the shifts with a hole unsure by about 0.04 eV, or 8% of a shift of 0.5 eV. In five defects' cells, a cutoff of 600 eV or four k-points moved r²SCAN's shifts by at most 0.01 eV, or 2% of their mean size. Between gases, such shifts were within about 5% of those of PySCF with all electrons, though each metal had only two or three gases. No larger cell was tried, and no second code has repeated a film.", "lab_check": "Against hydroxyls' measured O 1s shifts in eight crystalline hydroxides and oxyhydroxides, r²SCAN's were 14% (0.16 eV) off on average, mostly too small, which passes our bar of 25%. LAK's and HSE06's were 12% off. In amorphous InGaZnO₄, ZnGa₂O₄ and ZnAl₂O₄, seven separations of O 1s from a metal's line, less the same in that metal's own oxide, were 92% (0.23 eV) off in r²SCAN, which misses that bar, though the sources themselves scatter by 0.1 to 0.3 eV. The shifts of metal–metal bonds in GaSe and InSe had the right sign and were 33% too small, but are too few for a test. No shift at a vacancy or a hydride was checked.", "summary_of": "XPS shifts", "density_g/cm³": 5.44, "cells": 8, "the Ga 2p shift of a metal with a share of the trapped electrons at charge −1 (with two electrons trapped on metals), with the hole, in eV": {"values": 23, "how_many_of_those_are_of_a_form_that": {"is shallow in r²SCAN, and may ionise in a larger cell": 7, "lies over another that a wider search found at its site": 14, "is of a sort that in HSE06 is almost never as stable as charge +1, except in Ga-rich films with no In": 23, "leaves a lasting rearrangement of the film": 1, "relaxes to another structure in HSE06": 1}, "mean": {"r²SCAN": -0.56, "LAK": -0.59, "HSE06": -0.61}, "standard_deviation": {"r²SCAN": 0.23, "LAK": 0.24, "HSE06": 0.24}, "least": {"r²SCAN": -1.01, "LAK": -1.08, "HSE06": -1.11}, "most": {"r²SCAN": -0.13, "LAK": -0.16, "HSE06": -0.18}}, "the Ga 2p shift of the nearest metal to an H on metal at charge +1, with the hole, in eV": {"values": 13, "how_many_of_those_are_of_a_form_that": {"leaves a lasting rearrangement of the film": 2}, "mean": {"r²SCAN": 0.18, "LAK": 0.18, "HSE06": 0.19}, "standard_deviation": {"r²SCAN": 0.25, "LAK": 0.26, "HSE06": 0.26}, "least": {"r²SCAN": -0.19, "LAK": -0.2, "HSE06": -0.2}, "most": {"r²SCAN": 0.54, "LAK": 0.56, "HSE06": 0.58}}, "the Ga 2p shift of the nearest metal to an H on metal at charge −1 (with two electrons trapped on metals), with the hole, in eV": {"values": 11, "how_many_of_those_are_of_a_form_that": {"is shallow in r²SCAN, and may ionise in a larger cell": 7, "is of a sort that in HSE06 is almost never as stable as charge +1, except in Ga-rich films with no In": 11, "lies over another that a wider search found at its site": 5}, "mean": {"r²SCAN": 0.05, "LAK": 0.06, "HSE06": 0.05}, "standard_deviation": {"r²SCAN": 0.25, "LAK": 0.26, "HSE06": 0.27}, "least": {"r²SCAN": -0.32, "LAK": -0.31, "HSE06": -0.38}, "most": {"r²SCAN": 0.49, "LAK": 0.5, "HSE06": 0.53}}, "the In 3d shift of a metal with a share of the trapped electrons at charge −1 (with two electrons trapped on metals), with the hole, in eV": {"values": 8, "how_many_of_those_are_of_a_form_that": {"is shallow in r²SCAN, and may ionise in a larger cell": 6, "is of a sort that in HSE06 is almost never as stable as charge +1, except in Ga-rich films with no In": 8, "lies over another that a wider search found at its site": 5, "leaves a lasting rearrangement of the film": 1, "relaxes to another structure in HSE06": 1}, "mean": {"r²SCAN": -0.64, "LAK": -0.66, "HSE06": -0.74}, "standard_deviation": {"r²SCAN": 0.3, "LAK": 0.31, "HSE06": 0.34}, "least": {"r²SCAN": -0.99, "LAK": -1.02, "HSE06": -1.17}, "most": {"r²SCAN": -0.16, "LAK": -0.13, "HSE06": -0.22}}, "the O 1s shift of the most changed O within 4 Å at charge +1, with the hole, in eV": {"values": 24, "how_many_of_those_are_of_a_form_that": {"leaves a lasting rearrangement of the film": 4}, "mean": {"r²SCAN": 0.23, "LAK": 0.24, "HSE06": 0.24}, "standard_deviation": {"r²SCAN": 0.4, "LAK": 0.41, "HSE06": 0.42}, "least": {"r²SCAN": -0.54, "LAK": -0.55, "HSE06": -0.58}, "most": {"r²SCAN": 0.93, "LAK": 0.96, "HSE06": 0.99}, "mean_by_the_atom's_neighbours,_or_for_a_hydroxyl's_H_by_its_O's": {"Ga2Zn (4 values)": {"r²SCAN": 0.41, "LAK": 0.43, "HSE06": 0.44}, "GaZn2 (5 values)": {"r²SCAN": 0.01, "LAK": 0.02, "HSE06": 0.01}, "GaZn3 (8 values)": {"r²SCAN": 0.34, "LAK": 0.34, "HSE06": 0.35}, "InGaZn2 (3 values)": {"r²SCAN": 0.42, "LAK": 0.43, "HSE06": 0.45}}}, "the O 1s shift of the most changed O within 4 Å at charge −1 (with two electrons trapped on metals), with the hole, in eV": {"values": 31, "how_many_of_those_are_of_a_form_that": {"leaves a lasting rearrangement of the film": 2, "is of a sort that in HSE06 is almost never as stable as charge +1, except in Ga-rich films with no In": 31, "is shallow in r²SCAN, and may ionise in a larger cell": 14, "lies over another that a wider search found at its site": 16, "relaxes to another structure in HSE06": 1}, "mean": {"r²SCAN": -0.45, "LAK": -0.47, "HSE06": -0.49}, "standard_deviation": {"r²SCAN": 0.39, "LAK": 0.41, "HSE06": 0.42}, "least": {"r²SCAN": -1.27, "LAK": -1.34, "HSE06": -1.39}, "most": {"r²SCAN": 0.18, "LAK": 0.18, "HSE06": 0.2}, "mean_by_the_atom's_neighbours,_or_for_a_hydroxyl's_H_by_its_O's": {"Ga2Zn (4 values)": {"r²SCAN": 0.03, "LAK": 0.03, "HSE06": 0.03}, "GaZn2 (6 values)": {"r²SCAN": -0.47, "LAK": -0.48, "HSE06": -0.5}, "GaZn3 (3 values)": {"r²SCAN": -0.22, "LAK": -0.27, "HSE06": -0.26}, "InGaZn2 (3 values)": {"r²SCAN": -0.56, "LAK": -0.59, "HSE06": -0.62}, "Zn4 (5 values)": {"r²SCAN": -0.58, "LAK": -0.63, "HSE06": -0.64}}}, "the Zn 2p shift of a metal with a share of the trapped electrons at charge −1 (with two electrons trapped on metals), with the hole, in eV": {"values": 21, "how_many_of_those_are_of_a_form_that": {"leaves a lasting rearrangement of the film": 1, "is of a sort that in HSE06 is almost never as stable as charge +1, except in Ga-rich films with no In": 21, "is shallow in r²SCAN, and may ionise in a larger cell": 12, "lies over another that a wider search found at its site": 10}, "mean": {"r²SCAN": -0.13, "LAK": -0.17, "HSE06": -0.2}, "standard_deviation": {"r²SCAN": 0.28, "LAK": 0.29, "HSE06": 0.31}, "least": {"r²SCAN": -0.75, "LAK": -0.84, "HSE06": -0.89}, "most": {"r²SCAN": 0.38, "LAK": 0.32, "HSE06": 0.33}}, "the Zn 2p shift of the nearest metal to an H on metal at charge +1, with the hole, in eV": {"values": 9, "how_many_of_those_are_of_a_form_that": {"leaves a lasting rearrangement of the film": 1}, "mean": {"r²SCAN": 0.45, "LAK": 0.43, "HSE06": 0.45}, "standard_deviation": {"r²SCAN": 0.19, "LAK": 0.19, "HSE06": 0.2}, "least": {"LAK": 0.1}, "most": {"r²SCAN": 0.7, "LAK": 0.68, "HSE06": 0.69}}, "the Zn 2p shift of the nearest metal to an H on metal at charge −1 (with two electrons trapped on metals), with the hole, in eV": {"values": 16, "how_many_of_those_are_of_a_form_that": {"leaves a lasting rearrangement of the film": 1, "is of a sort that in HSE06 is almost never as stable as charge +1, except in Ga-rich films with no In": 16, "is shallow in r²SCAN, and may ionise in a larger cell": 6, "lies over another that a wider search found at its site": 8}, "mean": {"r²SCAN": 0.1, "LAK": 0.07, "HSE06": 0.07}, "standard_deviation": {"r²SCAN": 0.25, "LAK": 0.27, "HSE06": 0.25}, "least": {"r²SCAN": -0.31, "LAK": -0.38, "HSE06": -0.36}, "most": {"r²SCAN": 0.46, "LAK": 0.46, "HSE06": 0.45}}, "the change from the perfect film in the mean initial-state shift of the O within 4 Å of the defect at charge +1, in eV": {"values": 24, "how_many_of_those_are_of_a_form_that": {"leaves a lasting rearrangement of the film": 4}, "mean": {"r²SCAN": 0.1}, "standard_deviation": {"r²SCAN": 0.08}, "least": {"r²SCAN": -0.07}, "most": {"r²SCAN": 0.21}}, "the change from the perfect film in the mean initial-state shift of the O within 4 Å of the defect at charge −1 (with two electrons trapped on metals), in eV": {"values": 31, "how_many_of_those_are_of_a_form_that": {"leaves a lasting rearrangement of the film": 2, "is of a sort that in HSE06 is almost never as stable as charge +1, except in Ga-rich films with no In": 31, "is shallow in r²SCAN, and may ionise in a larger cell": 14, "lies over another that a wider search found at its site": 16, "relaxes to another structure in HSE06": 1}, "mean": {"r²SCAN": -0.09}, "standard_deviation": {"r²SCAN": 0.09}, "least": {"r²SCAN": -0.22}, "most": {"r²SCAN": 0.18}}, "the change from the perfect film in the number of the cell's O with an initial-state shift of over +0.8 eV at charge +1": {"values": 24, "how_many_of_those_are_of_a_form_that": {"leaves a lasting rearrangement of the film": 4}, "mean": {"r²SCAN": 0.75}, "standard_deviation": {"r²SCAN": 0.9}, "least": {"r²SCAN": 0.0}, "most": {"r²SCAN": 3.0}}, "the change from the perfect film in the number of the cell's O with an initial-state shift of over +0.8 eV at charge −1 (with two electrons trapped on metals)": {"values": 31, "how_many_of_those_are_of_a_form_that": {"leaves a lasting rearrangement of the film": 2, "is of a sort that in HSE06 is almost never as stable as charge +1, except in Ga-rich films with no In": 31, "is shallow in r²SCAN, and may ionise in a larger cell": 14, "lies over another that a wider search found at its site": 16, "relaxes to another structure in HSE06": 1}, "mean": {"r²SCAN": -0.29}, "standard_deviation": {"r²SCAN": 1.1}, "least": {"r²SCAN": -3.0}, "most": {"r²SCAN": 3.0}}}